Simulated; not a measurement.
{"formula": "Hf4TiN5", "space_group": "I4/m", "property": "magnetic moments under pressure", "method": {"name": "r²SCAN, from cells of slightly less and more volume with the shape and atoms relaxed, at 0 K", "program": "dft", "known_error": "In our tests of r²SCAN on three strongly magnetic metals, the net moment's fall with pressure was within 12% of the measured one in two of them, but three times too small in YFe₂, and in 29 crystals whose d ln m/d ln V was 1 or more, another meta-GGA found no magnetic order in half, and typically differed by a factor of two in the rest."}, "notes": ["The values leave out spin–orbit coupling."], "caution": "The crystal's structure or ground state is in some doubt; see the notes after the results.", "structure": {"cell": {"a": 7.09, "c": 4.479}, "sites": [["Hf", "8h", 0.2015, 0.3961, 0], ["Ti", "2a", 0, 0, 0], ["N", "2b", 0, 0, 0.5], ["N", "8h", 0.0994, 0.6994, 0]], "relaxed_in": "r²SCAN", "starting_structure": "a calculated one from the Alexandria database"}, "values": {"log_moment_slope_with_log_volume": 6.12, "hydrostatic_bulk_modulus_GPa": 274}, "ground_state": {"method": "r²SCAN", "program": "dft", "energy_above_hull_meV_per_atom": 37, "magnetic_order": "ferromagnetic"}, "notes_on_the_results": {"notes": ["With 2% less and more volume (steps of 0.02 in ln V), and the shape and atoms relaxed, in the same magnetic order, the pressure changes by +5.70 and −5.26 GPa, which is a bulk modulus of 274 GPa. Each 1% of volume changes a by 0.33% and c by 0.33%.", "The integral of the spin density's size, which is 0.06 μB per atom, changes by −13.30% when squeezed and by +11.17% when stretched, so d ln m/d ln V is 6.12. The net moment changes by −0.050 and +0.039 μB per formula unit.", "The remaining notes are on the crystal's structure and ground state.", "DFT often gives a metal weak moments that the real one lacks, so this one's may not be real."]}, "run_times": {"this_property": ["r²SCAN relaxation in a fixed cell, 5 runs (10 atoms, 768 k-points, spin-polarised): from 16 s (1 step) to 35 s (3 steps) on 16 vCPUs (AMD EPYC), summing to 2.1 min."]}}